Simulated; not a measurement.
{"material": "Al0.83Sc0.17N with Gd on 2.08% of the cation sites, stress-free", "wanted": "its permittivity, stiffness and piezoelectric constants", "series": ["Wurtzites with 1 Gd on cation sites, in a cell of 48 formula units, stress-free: the host changes", "Al0.83Sc0.17N with 1 X on cation sites, in a cell of 48 formula units, stress-free: the element X changes", "Al0.83Sc0.17N with n Gd on cation sites, in a cell of 48 formula units, stress-free: the number n changes"], "method": "Plane-wave PAW DFT in our DFT code, at 0 K, in a neutral periodic cell of 48 formula units, Al39Sc8GdN48, with a smooth cutoff centred at 570 eV (510 in HSE06). Structures were searched with the learned potential PET-MAD, and relaxed on the forces of r²SCAN+rVV10. The cations are in one fixed quasi-random arrangement. The cell's a and c are relaxed, and it keeps its hexagonal shape. The 4f shell of Gd is held in the core. Values in r²SCAN, PBEsol, LDA and HSE06 are each relaxed again in that functional, on its own lattice. Gaps are between the last filled and the first empty level on four k-points that include Γ, after a search for lower electronic states. Optical permittivities and Born charges are by perturbation theory, on k-points that our DFT code refines. The ions' harmonic response, the stiffness and the Berry phases are by finite differences on the k-point (¼, ¼, ¼), and in HSE06 on those four points.", "definitions": "Permittivities are relative and at fixed strain, stiffnesses are at fixed field, and piezoelectric constants are the proper ones. All are those of one domain, with no part from moving walls, hopping defects or a change of phase. Axis 3 is c, from a cation to the anion that it bonds along c, and the tensors are averaged about it. d33f = e33/C33 and e31f = e31 − e33·C13/C33 are a clamped film's, kt² = e33²/(e33² + ε₀·ε33·C33), and the sound speed is the longitudinal one at open circuit. The effective polar frequency is that at which one vibration with all the Born charges' strength would give the ions' part of the permittivity. The shifts are means along axis 3, for a field or a strain along it, and linearity is tested only there. Coordinations are Hoppe's effective ones.", "known_errors": ["Mean errors of r²SCAN+rVV10 against measurements at room temperature, with marks that were set beforehand: undoped wurtzites' stiffness, 5% on 15 values (mark 10%); undoped wurtzites' piezoelectric constants, 17% on 6 values (mark 20%); undoped wurtzites' static permittivity, 8% on 5 values (mark 15%); AlScN's stiffness, 5% on 14 values (mark 10%) and 8% on 6 changes with doping (mark 50%); AlScN's piezoelectric constants e, 10% on 11 values (mark 20%) and 22% on 2 changes with doping (mark 50%); AlScN's piezoelectric constants d, 13% on 7 values (mark 30%); d33 in wurtzite alloys other than AlScN, 57% on 4 values (mark 30%), which misses; their gain in d33, 37% on 6 changes with doping (mark 50%); AlN alloys' coupling, 36% on 7 values (mark 30%) and 65% on 2 changes with doping (mark 50%), which misses; AlN alloys' sound speed, 6% on 5 values (mark 7%) and 20% on 3 changes with doping (mark 50%); AlN alloys' static permittivity, 19% on 8 values (mark 20%); wurtzites' optical permittivity, 12% on 11 values (mark 10%) and 37% on 5 changes with doping (mark 50%), which misses.", "For AlN and its alloys alone, the sizes were off by these amounts: static permittivity −35 to +15% (9 values); constants e −13 to +24% (14 values); constants d −22 to +28% (9 values); coupling −4 to +94% (7 values); stiffness −16 to +14% (19 values); optical permittivity −6 to −3% (3 values).", "Most alloys' measured values are films' or resonators', and laboratories differ by up to about half, so that error may not all be the method's. Strained films, GaN's piezoelectric constants and hosts other than AlN, GaN and ZnO weren't checked against measurements.", "Against denser k-meshes, in three alloys, the semilocal permittivities, stiffnesses and e33 moved by 0.2% at most, and the shears' e by under 2%.", "In 8 polar cells VASP, along our DFT code's patterns of shifts, differed on average by 12.6% in the ions' part of ε33, 1.2% in e33 and 0.3% in C33.", "In 12 nitride alloys, the standard deviation between two or three quasi-random arrangements was 0 to 8% in e33, 1 to 12% in d33f and 0 to 5% in ε33."], "phases": {"wurtzite": {"static_permittivity_33": {"r²SCAN+rVV10": 11.02, "r²SCAN": 11.05, "PBEsol": 11.78, "LDA": 11.53, "HSE06": 10.95}, "static_permittivity_11": {"r²SCAN+rVV10": 8.83, "r²SCAN": 8.86, "PBEsol": 9.36, "LDA": 9.17, "HSE06": 8.7}, "optical_permittivity_33": {"r²SCAN+rVV10": 4.87, "r²SCAN": 4.85, "PBEsol": 5.32, "LDA": 5.24, "HSE06": 4.69}, "optical_permittivity_11": {"r²SCAN+rVV10": 4.69, "r²SCAN": 4.67, "PBEsol": 5.09, "LDA": 5.03, "HSE06": 4.52}, "e33_C_per_m2": {"r²SCAN+rVV10": 1.93, "r²SCAN": 1.86, "PBEsol": 2.02, "LDA": 2.12, "HSE06": 1.95}, "e31_C_per_m2": {"r²SCAN+rVV10": -0.67, "r²SCAN": -0.64, "PBEsol": -0.69, "LDA": -0.73, "HSE06": -0.66}, "e15_C_per_m2": {"r²SCAN+rVV10": -0.32, "r²SCAN": -0.3, "PBEsol": -0.33, "LDA": -0.35, "HSE06": -0.31}, "d33_pm_per_V": {"r²SCAN+rVV10": 10.5, "r²SCAN": 10.0, "PBEsol": 12.6, "LDA": 13.1, "HSE06": 10.7}, "d31_pm_per_V": {"r²SCAN+rVV10": -4.1, "r²SCAN": -3.9, "PBEsol": -4.9, "LDA": -5.1, "HSE06": -4.2}, "d15_pm_per_V": {"r²SCAN+rVV10": -3.1, "r²SCAN": -2.9, "PBEsol": -3.5, "LDA": -3.5, "HSE06": -3.0}, "d33f_pm_per_V": {"r²SCAN+rVV10": 6.86, "r²SCAN": 6.6, "PBEsol": 7.89, "LDA": 8.01, "HSE06": 6.99}, "e31f_C_per_m2": {"r²SCAN+rVV10": -1.53, "r²SCAN": -1.45, "PBEsol": -1.67, "LDA": -1.78, "HSE06": -1.54}, "thickness_coupling_kt2_percent": {"r²SCAN+rVV10": 11.9, "r²SCAN": 11.2, "PBEsol": 13.3, "LDA": 14.3, "HSE06": 12.3}, "C33_GPa": {"r²SCAN+rVV10": 281, "r²SCAN": 282, "PBEsol": 256, "LDA": 265, "HSE06": 279}, "C11_GPa": {"r²SCAN+rVV10": 340, "r²SCAN": 339, "PBEsol": 319, "LDA": 334, "HSE06": 341}, "C12_GPa": {"r²SCAN+rVV10": 144, "r²SCAN": 141, "PBEsol": 140, "LDA": 149, "HSE06": 143}, "C13_GPa": {"r²SCAN+rVV10": 126, "r²SCAN": 123, "PBEsol": 124, "LDA": 132, "HSE06": 126}, "C44_GPa": {"r²SCAN+rVV10": 103, "r²SCAN": 104, "PBEsol": 95, "LDA": 99, "HSE06": 105}, "sound_speed_along_c_km_per_s": {"r²SCAN+rVV10": 9.55, "r²SCAN": 9.55, "PBEsol": 9.21, "LDA": 9.3, "HSE06": 9.53}, "gap_eV": {"r²SCAN+rVV10": 4.18, "r²SCAN": 4.2, "PBEsol": 3.68, "LDA": 3.68, "HSE06": 5.06}, "lattice_constants_A": {"r²SCAN+rVV10": [3.192, 5.027], "r²SCAN": [3.196, 5.037], "PBEsol": [3.199, 5.025], "LDA": [3.175, 4.981], "HSE06": [3.194, 5.023]}, "what_explains_them_in_r²SCAN+rVV10": {"c_over_a": 1.575, "mean_u": 0.3865, "least_and_most_buckling_of_a_column_A": [0.36, 0.65], "volume_per_cation_site_A3": 22.18, "density_g_per_cm3": 3.495, "by_element": {"Al": {"coordination": 4.0, "bond_A": 1.902, "bader_charge_e": 2.5, "born_charge_11_33_e": [2.59, 2.73], "shift_against_N_pm_per_MV_per_cm": 0.24, "shift_against_N_pm_per_percent_of_strain": 0.93}, "Gd": {"coordination": 4.0, "bond_A": 2.196, "bader_charge_e": 1.84, "born_charge_11_33_e": [3.17, 3.19], "shift_against_N_pm_per_MV_per_cm": 0.27, "shift_against_N_pm_per_percent_of_strain": 1.84}, "Sc": {"coordination": 4.0, "bond_A": 2.063, "bader_charge_e": 1.88, "born_charge_11_33_e": [2.98, 3.19], "shift_against_N_pm_per_MV_per_cm": 0.38, "shift_against_N_pm_per_percent_of_strain": 2.28}, "N": {"coordination": 3.8, "bond_A": 1.921, "bader_charge_e": -2.38, "born_charge_11_33_e": [-2.66, -2.82]}}, "largest_shear_stress_that_the_held_shape_leaves_GPa": 0.2, "effective_polar_frequency_11_33_per_cm": [632, 548], "ions'_part_of_the_permittivity_33": {"linear": 6.15, "between fields of ±1 MV/cm": 6.15}, "with_the_ions_clamped": {"e33_C_per_m2": -0.5, "C33_GPa": 406}, "ions'_part_of_e33_C_per_m2": {"linear": 2.43, "between strains of ±0.5%": 2.44}}}}, "changes": {"from": "AlN with Sc on 16.7% of the cation sites, stress-free", "the wurtzite phase's static permittivity along c": {"r²SCAN+rVV10": 0.1, "r²SCAN": 0.11, "PBEsol": 0.12, "LDA": 0.12, "HSE06": 0.09, "methods_agree_on_the_sign": "yes"}, "the wurtzite phase's e33, in C/m²": {"r²SCAN+rVV10": -0.06, "r²SCAN": -0.06, "PBEsol": -0.06, "LDA": -0.06, "HSE06": -0.06, "methods_agree_on_the_sign": "yes"}, "the wurtzite phase's d33 with its plane clamped, in pm/V": {"r²SCAN+rVV10": -0.12, "r²SCAN": -0.11, "PBEsol": -0.1, "LDA": -0.09, "HSE06": -0.12, "methods_agree_on_the_sign": "yes"}, "the wurtzite phase's thickness coupling kt², in %": {"r²SCAN+rVV10": -0.7, "r²SCAN": -0.6, "PBEsol": -0.5, "LDA": -0.6, "HSE06": -0.6, "methods_agree_on_the_sign": "yes"}, "the wurtzite phase's C33, in GPa": {"r²SCAN+rVV10": -4, "r²SCAN": -5, "PBEsol": -4, "LDA": -4, "HSE06": -4, "methods_agree_on_the_sign": "yes"}}, "r²SCAN+rVV10_structure_of_the_wurtzite_phase": {"cell_A": [[9.577, 0.0, 0.0], [0.0, 11.059, 0.0], [0.0, 0.0, 10.054]], "fractional_positions": {"Al": "0.0021 0.0015 0.0010; 0.1659 0.2466 0.9996; 0.9997 0.1627 0.2497; 0.1630 0.4026 0.2487; 0.9956 0.0001 0.5004; 0.1607 0.2492 0.5006; 0.9987 0.1664 0.7503; 0.1642 0.4097 0.7529; 0.0035 0.4947 0.9915; 0.1669 0.7561 0.9939; 0.1647 0.9256 0.2481; 0.9963 0.4963 0.5140; 0.1603 0.7557 0.5118; 0.9976 0.6667 0.7516; 0.1621 0.9233 0.7540; 0.3310 0.0008 0.0025; 0.4997 0.2509 0.0026; 0.3337 0.1712 0.2485; 0.5029 0.4087 0.2507; 0.5042 0.2469 0.4982; 0.3319 0.1627 0.7517; 0.3306 0.4932 0.0082; 0.4986 0.7521 0.9970; 0.5029 0.9243 0.2521; 0.5075 0.7542 0.5054; 0.4999 0.9193 0.7497; 0.8336 0.2490 0.9971; 0.6668 0.1642 0.2537; 0.6720 0.9995 0.5028; 0.8341 0.2489 0.5041; 0.6680 0.1658 0.7477; 0.8351 0.4157 0.7534; 0.6641 0.4994 0.9974; 0.8354 0.7533 0.9922; 0.8322 0.9247 0.2527; 0.6742 0.5009 0.5058; 0.8330 0.7509 0.5130; 0.6720 0.6702 0.7529; 0.8386 0.9182 0.7491", "Gd": "0.0018 0.6678 0.2495", "Sc": "0.3317 0.0015 0.4918; 0.5013 0.4107 0.7455; 0.3357 0.6730 0.2400; 0.3293 0.4965 0.4841; 0.3325 0.6677 0.7471; 0.6678 0.0006 0.9946; 0.8325 0.4074 0.2457; 0.6642 0.6727 0.2450", "N": "0.9989 0.0021 0.1912; 0.1651 0.2416 0.1890; 0.9973 0.1643 0.4415; 0.1449 0.4088 0.4372; 0.9993 0.0038 0.6897; 0.1651 0.2457 0.6920; 0.9997 0.1665 0.9401; 0.1696 0.4108 0.9412; 0.0113 0.4805 0.1752; 0.1759 0.7732 0.1772; 0.9985 0.6635 0.4738; 0.1498 0.9123 0.4365; 0.0014 0.4969 0.7036; 0.1536 0.7610 0.6999; 0.0017 0.6646 0.9457; 0.1663 0.9225 0.9422; 0.3347 0.0061 0.1990; 0.5028 0.2457 0.1928; 0.3317 0.1833 0.4366; 0.5191 0.4105 0.4431; 0.3306 0.9983 0.6982; 0.4990 0.2323 0.6855; 0.3342 0.1665 0.9436; 0.4963 0.4162 0.9519; 0.3311 0.4828 0.2036; 0.5005 0.7699 0.1821; 0.3323 0.6840 0.4553; 0.5150 0.9142 0.4409; 0.3201 0.4913 0.6881; 0.5144 0.7573 0.6930; 0.3325 0.6612 0.9595; 0.4862 0.9128 0.9371; 0.6664 0.0040 0.2013; 0.8324 0.2317 0.1857; 0.6704 0.1647 0.4444; 0.8350 0.4153 0.4550; 0.6702 0.9998 0.6968; 0.8336 0.2500 0.6938; 0.6650 0.1800 0.9352; 0.8321 0.4160 0.9440; 0.6551 0.4954 0.1840; 0.8248 0.7720 0.1767; 0.6705 0.6665 0.4538; 0.8340 0.9144 0.4452; 0.6796 0.5071 0.6949; 0.8345 0.7530 0.7009; 0.6662 0.6676 0.9439; 0.8484 0.9147 0.9346"}}, "run_times": ["one phase's search with PET-MAD, and its r²SCAN+rVV10 relaxations in our DFT code, 2 runs (96 atoms): 155 to 217 s each on 8 vCPUs (AMD EPYC).", "r²SCAN+rVV10 relaxations and responses to fields and strains, for 1 phase, in our DFT code (96 atoms): 720 s on 16 vCPUs (AMD EPYC).", "the phases relaxed again in r²SCAN, in our DFT code, with steps from PET-MAD (96 atoms): 49 s on 8 vCPUs (AMD EPYC).", "r²SCAN relaxations and responses to fields and strains, for 1 phase, in our DFT code (96 atoms): 470 s on 16 vCPUs (AMD EPYC).", "the phases relaxed again in PBEsol, in our DFT code, with steps from PET-MAD (96 atoms): 40 s on 8 vCPUs (AMD EPYC).", "PBEsol relaxations and responses to fields and strains, for 1 phase, in our DFT code (96 atoms): 431 s on 16 vCPUs (AMD EPYC).", "the phases relaxed again in LDA, in our DFT code, with steps from PET-MAD (96 atoms): 44 s on 8 vCPUs (AMD EPYC).", "LDA relaxations and responses to fields and strains, for 1 phase, in our DFT code (96 atoms): 282 s on 16 vCPUs (AMD EPYC).", "HSE06 relaxations and responses to fields and strains, for 1 phase, in our DFT code (96 atoms): 126 s on one H200."]}